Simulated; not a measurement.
{"formula": "Cs2MgGeTe4", "space_group": "I-42m", "property": "Bader charges", "method": {"name": "r²SCAN+rVV10, with Bader's analysis of the density", "program": "our DFT code", "known_error": "In our tests on over 100 crystals, our DFT code's and VASP's mean charges of an element differed by 0.01 e in the median, and by about 0.3 e at most, in perchlorates, where our DFT code's match a calculation with all the electrons."}, "notes": ["A Bader charge is not an oxidation state: in a salt it's usually smaller, and in an alloy it also counts how the atoms share the space.", "Our own script averages the atoms' charges, and gives any maximum of the density on a bond between two like atoms of a non-metal or metalloid to those atoms.", "The values leave out spin–orbit coupling.", "The remaining notes are on the crystal's structure and ground state.", "Without spin–orbit coupling, a narrow gap in r²SCAN+rVV10 of a compound of Sb, Te, Hg or Tl can be too wide as well as too narrow.", "With spin–orbit coupling a gap in r²SCAN+rVV10 is usually too narrow, so it needn't be nearer the real one than the gap without."], "values": {"mean_charges_e": {"Cs": 0.75, "Mg": 1.6, "Ge": 0.48, "Te": -0.89}, "mean_basin_volumes_Å3": {"Cs": 35.4, "Mg": 8.0, "Ge": 20.4, "Te": 50.4}}, "structure": {"cell": {"a": 9.08, "c": 7.295}, "sites": [["Cs", "4c", 0, 0.5, 0], ["Mg", "2a", 0, 0, 0], ["Ge", "2b", 0, 0, 0.5], ["Te", "8i", 0.1576, 0.1576, 0.2725]], "relaxed_in": "r²SCAN+rVV10", "starting_structure": "a calculated one from the Alexandria database"}, "ground_state": {"method": "r²SCAN+rVV10", "program": "our DFT code", "energy_above_hull_meV_per_atom": 4, "magnetic_order": "none"}, "run_times": {"this_property": ["Our DFT code, r²SCAN+rVV10 single point with Bader charges (8 atoms, 5×5×5 k-mesh): 35 s on 4 vCPUs (Intel Xeon)."]}}